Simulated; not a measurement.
{"formula": "TiNb(PO4)3", "space_group": "R3c", "property": "band gap", "method": {"name": "HSE06, without phonons or spin–orbit coupling, but for the values that name the coupling", "program": "dft"}, "notes": ["HSE06's band edges were sought on its k-mesh, at points where the ground state's bands lie at or near their edges, and where its own levels pointed to a narrower gap. So a place that symmetry doesn't fix is usually taken from those bands, and is only rough.", "Coordinates of k are in the reciprocal axes of the conventional cell."], "values": {"band_gap_eV": 4.55, "gap_type": "indirect", "valence_top_at": "Γ", "conduction_bottom_at": "near k = (0.27, 0, 0.27)", "least_direct_gap_eV": 4.59, "least_direct_gap_at": "Γ", "band_gap_with_spin_orbit_eV": 4.55}, "structure": {"cell": {"a": 8.625, "c": 22.028}, "sites": [["Ti", "6a", 0, 0, 0.0001], ["Nb", "6a", 0, 0, 0.2186], ["P", "18b", 0.0078, 0.2852, 0.1079], ["O", "18b", 0.0283, 0.2015, 0.7666], ["O", "18b", 0.0336, 0.1981, 0.0522], ["O", "18b", 0.1647, 0.4705, 0.8313], ["O", "18b", 0.1697, 0.4694, 0.1175]], "relaxed_in": "r²SCAN", "starting_structure": "a calculated one from the Materials Project"}, "ground_state": {"method": "r²SCAN", "program": "dft", "energy_above_hull_meV_per_atom": 0, "band_gap_eV": 3.35, "magnetic_order": "none"}, "notes_on_the_results": {"notes": ["At their nearest, the two edges' k-points lie 0.24 Å⁻¹ apart.", "Spin–orbit coupling doesn't change the gap in r²SCAN on this structure, and so is taken not to change HSE06's."], "on_the_method": {"known_error": "In our tests on 35 oxides of early transition metals to which it gave over 4 eV, HSE06's gap was always wider than the measured one, mostly an edge of absorption, by 1.0 eV on average."}}, "run_times": {"this_property": ["HSE06 single point with band energies (34 atoms, 16 k-points, bands at 4 k-points): 80 s on 16 vCPUs (AMD EPYC).", "r²SCAN+SOC single point with band energies (34 atoms, 25 k-points, with a search for the band edges over many further k-points): 86 s on 16 vCPUs (AMD EPYC).", "Together these used 44 vCPU-minutes.", "Of these, the runs added for a study of the band edges with spin–orbit coupling (methods run: r²SCAN+SOC) used 23 vCPU-minutes.", "A calculation may also rest on runs that weren't added for it."]}}